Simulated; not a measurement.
{"formula": "Na3CeU2N6", "space_group": "C2/m", "property": "magnetic ground state among collinear orders", "method": {"name": "r²SCAN", "program": "dft", "known_error": "On compounds of Ce, Yb and the actinides in our tests, it told rightly whether a magnet has a net moment or is an antiferromagnet in 29 of 41, and gave moments to 30 of 43 that have no magnetic order. Its competing phases and elements may have used any of our builds. Put on one zero, their energies agreed within 0.13 meV per atom in nine of ten, but about one magnetic run in fifty ended in another state."}, "notes": ["The moments are spins alone, and a site's is that within a sphere whose radius is about 0.4 of its atom's shortest bond.", "The values with spin–orbit coupling rest on a further run, with no atom moved and the spins started along c. All the others leave it out. A small change in an actinide's spin doesn't show that the coupling matters little.", "A partly filled 5f shell has several states in r²SCAN, and a calculation can end in one that is up to 0.1 eV per atom above the lowest, with another gap and another ranking of the magnetic orders. In our tests against measurement, r²SCAN bound U₂N₃ too strongly, by 0.12 to 0.15 eV per atom, though it had UN's formation energy right.", "The moments on uranium are the spins alone, without the orbital moment, which opposes the spin and is usually as large or larger. The real moments on uranium, and their order, may be quite different, or they may vanish.", "The fillings of the 5f orbitals in these states weren't compared, so some of the difference between them may not be a coupling of the spins.", "r²SCAN puts the filled 5f levels of uranium too high and the empty ones too low, so the real gap may be much wider than r²SCAN's.", "The ground state's band edges weren't searched for again with spin–orbit coupling, so its gap with that may be too wide. The ground state's two gaps alone don't show whether spin–orbit coupling has inverted the bands.", "With spin–orbit coupling a gap in r²SCAN is usually too narrow, unless the bands are inverted, so it needn't be nearer the real one than the gap without."], "caution": "Some of these results are doubtful; see the notes after them.", "values": {"magnetic_order": "antiferromagnetic", "kind_of_order_is_decided_in_this_method": true, "net_moment_μB_per_formula_unit": 0.0, "site_moments_μB": {"U": [0.85, -0.85, 0.0]}, "with_spin_orbit": {"sizes_of_spin_moments_μB": {"U": {"from": 0.02, "to": 0.73}}}, "without_it_on_the_same_k_points": {"sizes_of_spin_moments_μB": {"U": {"from": 0.01, "to": 0.85}}}, "list_of_orders": [{"order": "parallel spins", "energy_meV_per_magnetic_atom": 0}, {"order": "spins opposed in none of the U–U pairs at 3.51 Å, none at 3.54 Å, all at 5.96 Å and all at 5.98 Å", "energy_meV_per_magnetic_atom": 1.5}, {"order": "spins opposed in none of the U–U pairs at 3.51 Å, none at 3.54 Å, none at 5.96 Å and all at 5.98 Å", "energy_meV_per_magnetic_atom": 1.8}, {"order": "spins opposed in none of the U–U pairs at 3.51 Å, none at 3.54 Å, all at 5.96 Å and none at 5.98 Å", "energy_meV_per_magnetic_atom": 2.2}, {"order": "spins opposed in all of the U–U pairs at 3.51 Å, none at 3.54 Å, all at 5.96 Å and none at 5.98 Å", "energy_meV_per_magnetic_atom": 12.0}]}, "structure": {"cell": {"a": 15.113, "b": 3.541, "c": 6.938, "beta": 101.89}, "sites": [["Na", "2a", 0, 0, 0], ["Na", "4i", 0.3311, 0, 0.6643], ["Ce", "2c", 0, 0, 0.5], ["U", "4i", 0.3328, 0, 0.1673], ["N", "4i", 0.1591, 0, 0.6307], ["N", "4i", 0.1842, 0, 0.048], ["N", "4i", 0.4763, 0, 0.2672]], "relaxed_in": "r²SCAN", "starting_structure": "a calculated one from the Alexandria database"}, "ground_state": {"method": "r²SCAN", "program": "dft", "energy_above_hull_meV_per_atom": 4}, "notes_on_the_results": {"notes": ["By their coarse meshes of k-points, the list's energies can be several meV off.", "Spins are opposed in all of the U–U pairs at 3.52 Å.", "This is the lowest state found from 15 collinear starts. The list's distances and energies, per magnetic atom, are from rougher runs with fewer k-points, on the structure relaxed from parallel spins. The order that ends lowest has all at 3.51 Å, none at 5.96 Å and none at 5.98 Å opposed. With the two compared states relaxed and with the full k-points, this state lies 64 meV per magnetic atom below parallel spins. The list leaves out further states, from +12.3 up. The atoms that count as magnetic here are half of the U.", "In its magnetic order, a distortion shifts atoms by up to 0.05 Å, which is averaged out in the structure that is given. Before that averaging, half of U has 6 N at 2.17 to 2.33 Å and half has 6 N at 2.10 to 2.30 Å."]}}